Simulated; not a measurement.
{"formula": "Sc3CuGa3Ge2", "space_group": "P-62m", "property": "Bader charges", "method": {"name": "r²SCAN, with Bader's analysis of the density", "program": "our DFT code", "known_error": "In our tests on over 100 crystals, our DFT code's and VASP's mean charges of an element differed by 0.01 e in the median, and by about 0.3 e at most, in perchlorates, where our DFT code's match a calculation with all the electrons."}, "notes": ["A Bader charge is not an oxidation state: in a salt it's usually smaller, and in an alloy it also counts how the atoms share the space.", "Our own script averages the atoms' charges, and gives any maximum of the density on a bond between two like atoms of a non-metal or metalloid to those atoms.", "Electrons between the atoms, as in an electride, count as an atom's unless the density has a maximum there."], "structure": {"cell": {"a": 6.735, "c": 3.929}, "sites": [["Sc", "3f", 0.4005, 0, 0], ["Cu", "1a", 0, 0, 0], ["Ga", "3g", 0.7611, 0, 0.5], ["Ge", "2d", "1/3", "2/3", 0.5]], "relaxed_in": "r²SCAN", "starting_structure": "a calculated one from the Alexandria database"}, "values": {"mean_charges_e": {"Sc": 1.5, "Cu": -0.74, "Ga": -0.27, "Ge": -1.48}, "mean_basin_volumes_Å3": {"Sc": 11.7, "Cu": 15.9, "Ga": 18.0, "Ge": 24.7}}, "ground_state": {"method": "r²SCAN", "program": "our DFT code", "energy_above_hull_meV_per_atom": 27, "magnetic_order": "none"}, "run_times": {"this_property": ["Our DFT code, r²SCAN single point with Bader charges (9 atoms, 832 k-points): 45 s on 4 vCPUs (AMD EPYC)."]}}